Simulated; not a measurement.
{"property": "segregation of a dopant, solute or vacancy to a planar fault", "host": "Ir", "host_structure": "fcc", "fault": "coherent twin boundary on (1 1 1)", "guest": "Sn on a site of Ir", "series": ["Guests on sites of Ir at the coherent twin boundary on (1 1 1) in fcc Ir"], "definition": "A segregation energy is that of the cell with the guest at a site, less that with it at the reference, 8.9 Å from the fault's middle. A negative one means that the fault binds the guest.", "method": "r²SCAN, with plane waves and PAW, in a fixed periodic cell of 192 sites, in which the faults lie 18 Å apart and the guest 9.4 Å from its images. The learned potential PET-MAD, which knows no charge, relaxed 15 starts, with the guest or its neighbours pushed off each site. r²SCAN relaxed every atom, from each ideal site, keeping each start's symmetry. The plane waves faded out smoothly about a cutoff of 570 eV, with Gaussian smearing of 0.2 eV, and energies are taken to zero width. It was relaxed on 4×4×1 k-points, and its energy is on 7×7×2. The DFT code's search for lower electronic states ran on each final structure, on the coarser mesh, and included magnetic ones. PBEsol and RPBE repeated the main sites as single points on r²SCAN's structures, at 330 and 330 eV. The structures were scaled by 0.996 for PBEsol and 1.011 for RPBE, which brings the pure host to that functional's own volume. There is no spin–orbit coupling, and no vibration or temperature. Neighbours are listed out to 3.32 Å, or to 1.22 times the nearest one's distance if that is more.", "known_errors": "No segregation energy has been checked directly. The changes that they imply in an intrinsic fault's energy missed their check against four measured alloys of Cu and Ag, with 5 to 10% of solute: all fell, as measured, but the median error was 75% (8 mJ/m²), and the three of Cu fell too far. Wider or longer cells, or denser k-meshes, moved the energies of ten substitutional solutes in nonmagnetic elemental metals by 0.005 eV (5%) on average, and at most by 0.02. Larger cells weren't tried in compounds. A search with three times the starts and no symmetry changed one of 13 cases drawn at random, none of them an interstitial, by over 0.01 eV. That was Ni in TiN, by 0.06, which can leave its site in several directions. A metal's expansion is an estimate, corrected by the finer mesh's stress and a guessed stiffness, and can differ by 0.05 Å from its relaxed structure's.", "segregation_energy_on_the_site_nearest_the_fault's_middle_eV": {"r2SCAN": -0.102, "PBEsol": -0.104, "RPBE": -0.098}, "agreement": "The methods agree on the sign. They span 0.006, or 6% of their mean size.", "lowest_site_near_the_fault": {"height_ang": -2.23, "segregation_energy_eV": {"r2SCAN": -0.111, "PBEsol": -0.095, "RPBE": -0.092}}, "sites": [{"height_ang": 0.0, "segregation_energy_eV": {"r2SCAN": -0.102, "PBEsol": -0.104, "RPBE": -0.098}, "r2SCAN": {"without_the_guest": {"stacking": "hexagonal", "neighbours_ang": "6 Ir at 2.719, 6 Ir at 2.727", "bader_charge_e": -0.02}, "neighbours_ang": "12 Ir at 2.762", "move_off_the_site_ang": 0.0, "bader_charge_e": 1.18, "segregation_on_the_coarser_mesh_eV": -0.083}}, {"height_ang": -2.23, "segregation_energy_eV": {"r2SCAN": -0.111, "PBEsol": -0.095, "RPBE": -0.092}, "r2SCAN": {"without_the_guest": {"stacking": "cubic", "neighbours_ang": "3 Ir at 2.710, 6 Ir at 2.719, 3 Ir at 2.727", "bader_charge_e": 0.01}, "neighbours_ang": "6 Ir at 2.751, 3 Ir at 2.765, 3 Ir at 2.776", "move_off_the_site_ang": 0.02, "bader_charge_e": 1.21, "segregation_on_the_coarser_mesh_eV": -0.105}}, {"height_ang": -4.44, "segregation_energy_eV": {"r2SCAN": 0.061}, "r2SCAN": {"without_the_guest": {"stacking": "cubic", "neighbours_ang": "3 Ir at 2.710, 9 Ir at 2.720", "bader_charge_e": 0.0}, "neighbours_ang": "6 Ir at 2.752, 6 Ir at 2.764", "move_off_the_site_ang": 0.01, "bader_charge_e": 1.2, "segregation_on_the_coarser_mesh_eV": 0.066}}, {"height_ang": -6.66, "segregation_energy_eV": {"r2SCAN": 0.018}, "r2SCAN": {"without_the_guest": {"stacking": "cubic", "neighbours_ang": "12 Ir at 2.720", "bader_charge_e": 0.0}, "neighbours_ang": "6 Ir at 2.753, 6 Ir at 2.770", "move_off_the_site_ang": 0.0, "bader_charge_e": 1.19, "segregation_on_the_coarser_mesh_eV": 0.031}}, {"height_ang": -8.88, "role": "the reference", "stands_at_eV": 0.0, "r2SCAN": {"without_the_guest": {"stacking": "cubic", "neighbours_ang": "12 Ir at 2.719", "bader_charge_e": 0.0}, "neighbours_ang": "6 Ir at 2.753, 6 Ir at 2.768", "move_off_the_site_ang": 0.0, "bader_charge_e": 1.2}}], "change_in_the_fault's_energy_for_each_percent_of_those_sites_mJ_per_m2": {"about": "It's an estimate for dilute guests spread at random, with no segregation. One part sums the energies on the 5 atomic planes of Ir nearest the fault, and is uncertain by about 2.3, from the reference alone. The other is from the fault's own stress, as each per cent changes the lattice by +0.113%, taken as alike along all axes.", "r2SCAN": -6.1, "its_parts": {"from_the_sites": -5.0, "from_the_lattice": -1.0}}, "relaxation_volume_at_the_reference_from_the_cell's_pressure_r2SCAN_ang3": 4.8, "clean_fault_r2SCAN": {"energy_mJ_per_m2": 203, "expansion_along_the_normal_ang": 0.0, "volume_for_each_site_ang3": 14.22}, "perfect_crystal_r2SCAN": {"space_group": "Fm-3m (225)", "unstrained_cell_to_which_the_indices_refer": {"a_ang": 3.845, "b_ang": 3.845, "c_ang": 3.845, "alpha": 90.0, "beta": 90.0, "gamma": 90.0}, "bulk_modulus_at_fixed_shape_and_sites_GPa": 377}, "structures_r2SCAN": {"about": "The atoms are those nearest the guest, in Å from it, with z along the fault's normal.", "cell_ang": [[8.157, -4.709, 0.0], [0.0, 9.419, 0.0], [0.0, 0.0, 35.528]], "at_a_height_of_0.0_ang": ["Sn 0.000 0.000 0.000", "Ir 1.373 2.394 0.000", "Ir 2.760 -0.008 0.000", "Ir -1.387 -2.386 0.000", "Ir 1.387 -2.386 0.000", "Ir -2.760 -0.008 0.000", "Ir -1.373 2.394 0.000", "Ir -1.379 0.796 -2.260", "Ir -1.379 0.796 2.260", "Ir 0.000 -1.592 -2.260", "Ir 0.000 -1.592 2.260", "Ir 1.379 0.796 -2.260", "Ir 1.379 0.796 2.260", "Ir -2.716 -1.568 -2.234", "Ir -2.716 -1.568 2.234", "Ir 2.716 -1.568 -2.234", "Ir 2.716 -1.568 2.234", "Ir 0.000 3.136 -2.234", "Ir 0.000 3.136 2.234", "Ir 4.073 2.352 0.000", "Ir 0.000 -4.703 0.000", "Ir -4.073 2.352 0.000", "Ir -1.360 -0.785 -4.447", "Ir -1.360 -0.785 4.447", "Ir 0.000 1.570 -4.447", "Ir 0.000 1.570 4.447", "Ir 1.360 -0.785 -4.447", "Ir 1.360 -0.785 4.447", "Ir -2.721 3.140 -2.240", "Ir -2.721 3.140 2.240"], "at_the_reference": ["Sn 0.000 0.000 0.000", "Ir 1.376 2.384 0.000", "Ir 2.753 0.000 0.000", "Ir -1.376 -2.384 0.000", "Ir 1.376 -2.384 0.000", "Ir -2.753 0.000 0.000", "Ir -1.376 2.384 0.000", "Ir 1.381 0.797 -2.263", "Ir -1.381 -0.797 2.263", "Ir 1.381 -0.797 2.263", "Ir 0.000 -1.595 -2.263", "Ir 0.000 1.595 2.263", "Ir -1.381 0.797 -2.263", "Ir 2.715 1.567 2.222", "Ir -2.715 -1.567 -2.222", "Ir 0.000 -3.135 2.222", "Ir 2.715 -1.567 -2.222", "Ir -2.715 1.567 2.222", "Ir 0.000 3.135 -2.222", "Ir 4.078 2.355 0.000", "Ir 0.000 4.709 0.000", "Ir 4.078 -2.355 0.000", "Ir 2.722 -3.141 2.227", "Ir 1.359 -3.928 -2.227", "Ir -1.359 3.928 2.227", "Ir -2.722 3.141 -2.227", "Ir 1.360 0.785 4.456", "Ir -1.360 -0.785 -4.456", "Ir 0.000 -1.571 4.456", "Ir 1.360 -0.785 -4.456"]}, "run_times": ["r²SCAN relaxation of the perfect crystal, in the DFT code (1 atoms): 14 s on 8 vCPUs (AMD EPYC).", "r²SCAN relaxation of a fault, with single points of it and of the perfect crystal, in the DFT code, in which at least one calculation stopped for want of memory (16 atoms): 831 s on 16 vCPUs (AMD EPYC).", "a search of a guest's sites and forms on the learned potential PET-MAD (192 atoms): 96 s on 16 vCPUs (AMD EPYC).", "r²SCAN runs of the wide cell without a guest, in the DFT code (192 atoms): 143 s on 16 vCPUs (AMD EPYC).", "r²SCAN runs of the wide cell without a guest, in the DFT code (192 atoms): 569 s on 32 vCPUs (AMD EPYC).", "r²SCAN relaxation and single point of a guest at one site, in the DFT code, 5 runs (192 atoms): 1,944 to 3,798 s each on 32 vCPUs (AMD EPYC).", "PBEsol search for the perfect crystal's volume, in the DFT code (1 atoms): 5 s on 8 vCPUs (AMD EPYC).", "PBEsol single points on r²SCAN's structures, in the DFT code, 3 runs (192 atoms): 814 to 1,657 s each on 16 vCPUs (AMD EPYC, Intel Xeon).", "RPBE search for the perfect crystal's volume, in the DFT code (1 atoms): 4 s on 8 vCPUs (AMD EPYC).", "RPBE single points on r²SCAN's structures, in the DFT code, 3 runs (192 atoms): 670 to 1,671 s each on 16 vCPUs (AMD EPYC, Intel Xeon)."]}